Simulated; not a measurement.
{"formula": "Ba3Pt3Ga", "space_group": "C2/m", "property": "Bader charges", "method": {"name": "r²SCAN, with Bader's analysis of the density", "program": "our DFT code", "known_error": "In our tests on over 100 crystals, our DFT code's and VASP's mean charges of an element differed by 0.01 e in the median, and by about 0.3 e at most, in perchlorates, where our DFT code's match a calculation with all the electrons."}, "notes": ["Sites are numbered by element in the order of the structure's list, and are given only where an element's atoms differ by 0.05 e or more.", "A Bader charge is not an oxidation state: in a salt it's usually smaller, and in an alloy it also counts how the atoms share the space.", "Our own script averages the atoms' charges, and gives any maximum of the density on a bond between two like atoms of a non-metal or metalloid to those atoms.", "Electrons between the atoms, as in an electride, count as an atom's unless the density has a maximum there.", "The values leave out spin–orbit coupling."], "caution": "The crystal's structure or ground state is in some doubt; see the notes after the results.", "structure": {"cell": {"a": 11.934, "b": 4.506, "c": 15.782, "beta": 110.47}, "sites": [["Ba", "4i", 0.0195, 0, 0.3857], ["Ba", "4i", 0.1004, 0, 0.9238], ["Ba", "4i", 0.2412, 0, 0.2226], ["Pt", "4i", 0.3008, 0, 0.4558], ["Pt", "4i", 0.391, 0, 0.9232], ["Pt", "4i", 0.4435, 0, 0.7581], ["Ga", "4i", 0.2671, 0, 0.6087]], "relaxed_in": "r²SCAN", "starting_structure": "a calculated one from the Alexandria database"}, "values": {"mean_charges_e": {"Ba": 1.23, "Pt": -1.33, "Ga": 0.31}, "charges_of_unlike_sites_e": {"Pt1": -1.26, "Pt2": -1.33, "Pt3": -1.4}, "mean_basin_volumes_Å3": {"Ba": 28.1, "Pt": 32.5, "Ga": 17.1}}, "ground_state": {"method": "r²SCAN", "program": "our DFT code", "energy_above_hull_meV_per_atom": 60, "magnetic_order": "none"}, "notes_on_the_results": {"notes": ["The remaining notes are on the crystal's structure and ground state.", "The crystal's relaxation moved far from the starting structure."]}, "run_times": {"this_property": ["Our DFT code, r²SCAN single point with Bader charges (14 atoms, 288 k-points): 36 s on 16 vCPUs (Intel Xeon)."]}}